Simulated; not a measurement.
{"formula": "HgZnTe2", "space_group": "I-42d", "property": "refractive index and optical absorption", "method": {"name": "r²SCAN+rVV10 by independent particles, moved to HSE06's gap, without excitons, local fields, phonons or spin–orbit coupling", "program": "dft", "known_error": "In our tests on 54 crystals with direct gaps over 1.2 eV, it missed the refractive index measured below the gap by 3% on average, while Abbe numbers were about a quarter too high, and absorption near the edge was often only half the measured."}, "notes": ["The onsets share the error of HSE06's gap. In our tests on 150 semiconductors to which it gave 1 to 4 eV, HSE06 missed the measured gap by 0.3 eV on average, and was up to about 1 eV too narrow in ionic ones.", "The remaining notes are on the crystal's structure and ground state.", "The ground state's two gaps alone don't show whether spin–orbit coupling has inverted the bands.", "Without spin–orbit coupling, a narrow gap in r²SCAN+rVV10 of a compound of Sb, Te, Hg or Tl can be too wide as well as too narrow.", "With spin–orbit coupling a gap in r²SCAN+rVV10 is usually too narrow, unless the bands are inverted, so it needn't be nearer the real one than the gap without."], "caution": "Some of these results are doubtful; see the notes after them.", "structure": {"cell": {"a": 6.314, "c": 12.511}, "sites": [["Hg", "4a", 0, 0, 0], ["Zn", "4b", 0, 0, 0.5], ["Te", "8d", 0.2759, 0.25, 0.125]], "relaxed_in": "r²SCAN+rVV10", "starting_structure": "a calculated one from the Open Quantum Materials Database"}, "values": {"refractive_index_at_long_wavelengths": 3.07, "electronic_permittivity": 9.42, "refractive_index_at_589_nm": 3.5, "refractive_index_at_589_nm_by_polarisation": {"across c": 3.53, "along c": 3.45}, "birefringence_at_long_wavelengths": 0.05, "birefringence_at_589_nm": 0.079, "abbe_number": null, "onset_of_direct_absorption_at_1_per_μm_eV": 1.11, "onset_above_band_gap_eV": 0.06, "onset_of_direct_absorption_at_10_per_μm_eV": 2.31, "direct_absorption_at_589_nm_per_μm": 7.7, "efficiency_of_an_ideal_solar_cell_0.5_μm_thick_by_direct_absorption_percent": 30.0}, "ground_state": {"method": "r²SCAN+rVV10", "program": "dft", "energy_above_hull_meV_per_atom": 3, "magnetic_order": "none"}, "notes_on_the_results": {"notes": ["Every transition is moved up by 0.46 eV, which makes the least direct gap 1.05 eV, as in HSE06. That is also its band gap.", "The transition across r²SCAN+rVV10's least direct gap, at Γ, is allowed: its Kane energy 2|p|²/m is 12 eV, as a mean over polarisations (13 across c and 12 along c). That is summed over the 3 transitions within about 0.03 eV of the lowest.", "The polarisations' onsets lie close together: their spread, from where one reaches 1 per μm to where all do, is 0.01 eV.", "Up to 8 eV, the mean ε₂, smoothed, has peaks of 13 at 2.9 eV, 10 at 4.5 eV, 12 at 5.3 eV and 9.2 at 6.5 eV.", "Light of 589 nm lies above the direct gap, so the index there is the real part of a complex one, which we haven't tested and which can change fast with the wavelength. The mean index rises by 0.5586 from 656 to 486 nm, for an Abbe number of 4.5, which doesn't count, since the crystal absorbs at or near those wavelengths.", "Sunlight (AM1.5G) offers 45.8 mA/cm² above the band gap of 1.05 eV, of which a film 500 nm thick on a mirror, with no reflection at its front, absorbs 43.2. With only the radiative loss of a perfect absorber with that gap, a film's efficiency would be 30.0%.", "Spin–orbit coupling, which is left out, narrows the least direct gap by 0.30 eV, and may move the onsets by as much. The absorption at 589 nm could then be much stronger. A solar cell's efficiency could be far from this one."]}, "run_times": {"this_property": ["HSE06 single point (8 atoms, 75 k-points): 36 s on 16 vCPUs (AMD EPYC).", "r²SCAN+rVV10 single point with independent-particle optics, 2 runs (8 atoms, 147 k-points): 35 s (1 k-point for the optics, 14 empty bands) and 3.2 min (44 empty bands) on 4 vCPUs (AMD EPYC).", "Together these used 25 vCPU-minutes."]}}